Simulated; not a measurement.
{"formula": "SrCaSi2P4", "space_group": "I-4", "property": "Raman spectrum", "method": {"name": "harmonic modes at Γ, from force constants, Born charges and Raman tensors by perturbation theory in r²SCAN, with Placzek's formula for a powder's areas at 532 nm and 300 K, off resonance", "program": "The DFT code, with our own scripts for the modes, their symmetries and their areas", "known_error": "In our tests on 40 insulators, half of 110 measured Raman lines were met within 1.4%, and nine in ten within 7%; the line of largest area was the one that is measured strongest in 8 of 10 crystals (whose spectra we took from memory), and no efficiency was set against a measured one."}, "notes": ["Strongest means of largest area. Widths aren't calculated, and a narrow line may stand taller.", "Only a few kinds of bond are examined in naming a mode's motion, so it may also stretch others.", "Stability away from Γ wasn't calculated.", "The remaining notes are on the crystal's structure and ground state.", "The gap in r²SCAN is typically 20 to 30% too narrow, by our tests."], "caution": "Some of these results are doubtful; see the notes after them.", "structure": {"cell": {"a": 6.72, "c": 7.911}, "sites": [["Sr", "2a", 0, 0, 0], ["Ca", "2c", 0, 0.5, 0.25], ["Si", "2b", 0, 0, 0.5], ["Si", "2d", 0, 0.5, 0.75], ["P", "8g", 0.1649, 0.2437, 0.6318]], "relaxed_in": "r²SCAN", "starting_structure": "a calculated one from the Open Quantum Materials Database"}, "values": {"lines_allowed_by_symmetry": 15, "strongest_line_cm-1": 220, "strongest_line_percent_of_area": 22, "strongest_line_efficiency_1e-9_per_cm_per_sr": 650, "total_efficiency_1e-9_per_cm_per_sr": 3000, "lines": [{"frequency_cm-1": 75, "symmetry": "B", "area_percent_of_strongest": 42, "kinetic_energy_and_motion": "Ca 70%, P 20%"}, {"frequency_cm-1": 95, "symmetry": "B", "area_percent_of_strongest": 38, "kinetic_energy_and_motion": "Sr 67%, Ca 16%"}, {"frequency_cm-1": 117, "symmetry": "E", "area_percent_of_strongest": 1, "kinetic_energy_and_motion": "P 54%, Sr 33%"}, {"frequency_cm-1": 157, "symmetry": "A", "area_percent_of_strongest": 12, "kinetic_energy_and_motion": "P 100%"}, {"frequency_cm-1": 163, "symmetry": "E", "area_percent_of_strongest": 36, "kinetic_energy_and_motion": "P 43%, Ca 20%, Sr 19%"}, {"frequency_cm-1": 179, "symmetry": "E", "area_percent_of_strongest": 19, "kinetic_energy_and_motion": "Ca 52%, P 31%"}, {"frequency_cm-1": 220, "symmetry": "B", "area_percent_of_strongest": 100, "kinetic_energy_and_motion": "P 68%, Si 32%"}, {"frequency_cm-1": 255, "symmetry": "E", "area_percent_of_strongest": 46, "kinetic_energy_and_motion": "P 51%, Si 37%"}, {"frequency_cm-1": 300, "symmetry": "B", "area_percent_of_strongest": 21, "kinetic_energy_and_motion": "Si 53%, P 47%"}, {"frequency_cm-1": 302, "symmetry": "A", "area_percent_of_strongest": 82, "kinetic_energy_and_motion": "P 100%"}, {"frequency_cm-1": 395, "symmetry": "A", "area_percent_of_strongest": 1, "kinetic_energy_and_motion": "P 100%; stretches Si–P"}, {"frequency_cm-1": 403, "symmetry": "B", "area_percent_of_strongest": 8, "kinetic_energy_and_motion": "P 56%, Si 44%; stretches Si–P"}, {"frequency_cm-1": 449, "symmetry": "B", "area_percent_of_strongest": 38, "kinetic_energy_and_motion": "P 60%, Si 40%; stretches Si–P"}, {"frequency_cm-1": 469, "symmetry": "E", "area_percent_of_strongest": 11, "kinetic_energy_and_motion": "Si 66%, P 34%; stretches Si–P"}, {"frequency_cm-1": 499, "symmetry": "E", "area_percent_of_strongest": 9, "kinetic_energy_and_motion": "Si 53%, P 47%; stretches Si–P"}], "optical_modes_by_where_symmetry_allows_them": {"Raman": "3A", "Raman and infrared": "6B + 6E"}, "mean_electronic_permittivity": 8.59}, "ground_state": {"method": "r²SCAN", "program": "dft", "energy_above_hull_meV_per_atom": 32, "magnetic_order": "none"}, "notes_on_the_results": {"notes": ["The line at 302 cm⁻¹ is 82% as strong as the strongest, so a small error could make them change places.", "In the vibration at 220 cm⁻¹, with the largest move of an atom taken as 0.1 Å, the first-order changes of length include −0.06 to +0.06 Å for Ca–P (2.94 Å long) and −0.09 to +0.09 Å for Sr–P (3.02 to 3.52 Å long, and changing most at 3.52).", "For the three strongest lines, the sites with at least 15% of the kinetic energy are: P (68%) and Si2 (17%) in the B line at 220 cm⁻¹; P (100%) in the A line at 302 cm⁻¹; P (51%), Si2 (19%) and Si1 (18%) in the E line at 255 cm⁻¹. An element's sites are numbered in the structure's order.", "With a least direct gap of only 1.71 eV in r²SCAN, the Raman strengths are rough, and in our test a gap of 1.2 eV gave ZnO the wrong strongest line. They grow fast as a gap narrows, so any error in the gap shows in them, and a laser of 2.33 eV that is near the real gap, or above it, gives other strengths, by resonance.", "Polar modes are given at their transverse frequencies, with only the Raman area that is scattered within about 15 cm⁻¹ of those. Their longitudinal and oblique waves scatter at other frequencies, up to 534 cm⁻¹, and are left out of the lines, the total and the shares."]}, "run_times": {"this_property": ["r²SCAN DFPT Γ-point phonons, permittivity and Born charges with their ground state (8 atoms, 96 k-points, further k-points of its own for the field's response): 22 s on 16 vCPUs (AMD EPYC).", "r²SCAN DFPT Raman tensors and χ⁽²⁾ with their ground state (8 atoms, 4×4×4 k-mesh, 6×6×6 k-mesh for the density and further k-points of its own for the field's response): 48 s on 16 vCPUs (AMD EPYC).", "Together these used 19 vCPU-minutes."]}}